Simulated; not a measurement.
{"formula": "CuZnW2O8", "space_group": "P1", "property": "Bader charges", "method": {"name": "r²SCAN+U (U = 3 eV on Cu and 3 eV on W), with Bader's analysis of the density", "program": "our DFT code", "known_error": "In our tests on over 100 crystals, our DFT code's and VASP's mean charges of an element differed by 0.01 e in the median, and by about 0.3 e at most, in perchlorates, where our DFT code's match a calculation with all the electrons."}, "notes": ["Sites are numbered by element in the order of the structure's list, and are given only where an element's atoms differ by 0.05 e or more.", "A Bader charge is not an oxidation state: in a salt it's usually smaller, and in an alloy it also counts how the atoms share the space.", "Our own script averages the atoms' charges, and gives any maximum of the density on a bond between two like atoms of a non-metal or metalloid to those atoms.", "The values leave out spin–orbit coupling.", "The remaining notes are on the crystal's structure and ground state.", "In our tests on ten oxides and oxychlorides of divalent Cu, the gap in r²SCAN with a U missed measured ones by 0.4 eV on average, and was from 1.0 too narrow to 0.4 too wide.", "r²SCAN+U can choose the wrong magnetic order, or give one to a crystal that really has none."], "structure": {"cell": {"a": 4.691, "b": 4.892, "c": 5.8, "alpha": 88.88, "beta": 85.51, "gamma": 88.18}, "sites": [["Cu", "1a", 0, 0, 0], ["Zn", "1a", 0.9915, 0.486, 0.6513], ["W", "1a", 0.4924, 0.5074, 0.1587], ["W", "1a", 0.5102, 0, 0.5165], ["O", "1a", 0.2386, 0.1494, 0.7234], ["O", "1a", 0.2485, 0.6681, 0.9746], ["O", "1a", 0.2879, 0.688, 0.4491], ["O", "1a", 0.2894, 0.2007, 0.2479], ["O", "1a", 0.7209, 0.3126, 0.4417], ["O", "1a", 0.72, 0.8218, 0.2222], ["O", "1a", 0.7499, 0.8319, 0.6974], ["O", "1a", 0.7651, 0.3418, 0.9642]], "relaxed_in": "r²SCAN+U (U = 3 eV on Cu and 3 eV on W)", "starting_structure": "a calculated one from the Materials Project"}, "values": {"mean_charges_e": {"Cu": 1.35, "Zn": 1.45, "W": 3.17, "O": -1.14}, "charges_of_unlike_sites_e": {"O1": -1.13, "O2": -1.07, "O3": -1.21, "O4": -1.15, "O5": -1.18, "O6": -1.2, "O7": -1.08, "O8": -1.12}, "mean_basin_volumes_Å3": {"Cu": 9.1, "Zn": 8.8, "W": 8.8, "O": 12.1}}, "ground_state": {"method": "r²SCAN+U", "program": "our DFT code", "energy_above_hull_meV_per_atom": 5, "magnetic_order": "antiferromagnetic"}, "run_times": {"this_property": ["Our DFT code, r²SCAN+U single point with Bader charges (24 atoms, 144 k-points, spin-polarised): 83 s on 16 vCPUs (AMD EPYC)."]}}